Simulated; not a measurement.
{"formula": "KBaPO4", "space_group": "Pnma", "property": "relaxed structure and formation energy", "method": {"name": "r²SCAN", "program": "dft", "known_error": "On oxides and halides in our tests, it missed measured formation enthalpies by 0.07 eV per atom and volumes by 1% on average. Its competing phases and elements may have used any of our builds. Put on one zero, their energies agreed within 0.13 meV per atom in nine of ten, but about one magnetic run in fifty ended in another state."}, "notes": ["A learned potential took the relaxation's first steps, and DFT finished it. No distortion of lower symmetry was looked for, except any that an order of spins or orbitals brings, so the crystal may be unstable against one.", "The hull is built from a list of measured and predicted phases of these elements, in the same method. Most of those were relaxed by a learned potential and then loosely by DFT, which in a few left the potential's cell as it was.", "A label such as O1 counts that element's sites, in the structure's order.", "The formation energy is relative to bcc K, bcc Ba, black P (measured enthalpies usually start from red P or else from white P, which lies higher) and O₂ molecules.", "Our list of phases has no other structure of this formula, so none was compared.", "The gap in r²SCAN is typically 20 to 30% too narrow, by our tests."], "values": {"formation_energy_eV_per_atom": -2.895, "energy_above_hull_meV_per_atom": 0, "cohesive_energy_eV_per_atom": 5.41, "band_gap_eV": 5.91, "gap_is_direct": true, "least_direct_gap_eV": 5.91, "density_g_per_cm3": 4.13, "volume_Å3_per_atom": 15.6, "magnetic_order": "none", "dimensions_of_bonding": 3, "is_polar": false, "nearest_neighbours_Å": {"P–O": 1.54, "Ba–O": 2.7, "K–O": 2.85}, "neighbours": {"K": "11 O at 2.85 to 3.44 Å [2 more O at 4.05 Å]", "Ba": "9 O at 2.70 to 3.04 Å", "P": "4 O (2 at 1.54 and 2 at 1.55 Å)", "O1": "1 P at 1.55 Å, 3 Ba (1 at 2.81 and 2 at 3.04 Å) and 2 K at 2.89 and 3.44 Å", "O2": "1 P at 1.55 Å, 2 Ba at 2.73 and 2.82 Å and 3 K (2 at 2.85 and 1 at 3.15 Å)", "O3": "1 P at 1.54 Å, 2 Ba at 2.70 and 2.78 Å and 3 K (1 at 2.87 and 2 at 3.11 Å)"}, "shortest_distances_of_other_pairs_Å": {"K–P": 3.27, "Ba–P": 3.35, "K–Ba": 3.77}, "lowest_mixture_of_other_formulas": [{"formula": "Ba3(PO4)2", "space_group": "R-3m", "share_of_atoms": 0.619, "formation_energy_eV_per_atom": -3.151, "structure_is_from": "the Materials Project"}, {"formula": "K3PO4", "space_group": "Pnma", "share_of_atoms": 0.381, "formation_energy_eV_per_atom": -2.393, "structure_is_from": "the Materials Project"}], "energy_above_that_mixture_meV_per_atom": -33}, "measured": ["Measured at an unlisted temperature: a = 7.709 Å, b = 5.663 Å and c = 9.972 Å (Masse and Durif, Journal of Solid State Chemistry, 1987; COD 1007161). The relaxed volume is 0.3% larger. In the measured cell, the relaxed fractional coordinates put every atom within 0.02 Å of its measured place.", "Measured on BaKPO4 (Pnma): density 4.14 g/cm³ (Eu-doped).", "Measured: volume 15.55 Å³/atom (diffraction)."], "structure": {"cell": {"a": 7.713, "b": 5.661, "c": 10.004}, "sites": [["K", "4c", 0.1606, 0.25, 0.0853], ["Ba", "4c", 0.4902, 0.25, 0.8062], ["P", "4c", 0.2362, 0.25, 0.4178], ["O", "4c", 0.0354, 0.25, 0.4152], ["O", "4c", 0.3016, 0.25, 0.5645], ["O", "8d", 0.1966, 0.5261, 0.8467]], "relaxed_in": "r²SCAN", "before_relaxation": {"source": "a measured one from the Crystallography Open Database", "space_group": "Pnma", "cell": {"a": 7.709, "b": 5.663, "c": 9.972}, "sites": [["K", "4c", 0.1619, 0.25, 0.086], ["Ba", "4c", 0.4907, 0.25, 0.805], ["P", "4c", 0.2361, 0.25, 0.4176], ["O", "4c", 0.0358, 0.25, 0.4164], ["O", "4c", 0.3015, 0.25, 0.5643], ["O", "8d", 0.1976, 0.5268, 0.846]]}}, "notes_on_the_results": {"notes": ["Through its 9 O, Ba shares faces with 2 Ba, edges with 2 Ba and 3 P, and corners with 2 Ba and 3 P. Through its 4 O, P shares edges with 3 Ba, and corners with 3 Ba. That count leaves out K.", "The relaxed crystal is itself among the listed phases, one from the Materials Project, and the Materials Project or the COD lists a sample in its space group.", "No moments survive from a start with parallel spins.", "The band gap is direct, at Γ."]}, "run_times": {"relaxation_and_ground_state": ["The learned potential PET-MAD, first guess at the structure, which DFT may not use (28 atoms): 17 s on 4 vCPUs (Intel Xeon).", "r²SCAN single point (28 atoms, 24 k-points, spin-polarised): 32 s on 4 vCPUs (AMD EPYC).", "r²SCAN single point (28 atoms, 90 k-points): 13 s on 16 vCPUs (AMD EPYC).", "r²SCAN relaxation (28 atoms, 24 k-points, 5 steps): 13 s on 16 vCPUs (AMD EPYC).", "r²SCAN single point with band energies, 2 runs (28 atoms, 24 k-points): 9 s (bands at 18 k-points) and 14 s (bands at 57 k-points) on 16 vCPUs (AMD EPYC).", "Together these used 16 vCPU-minutes."]}}